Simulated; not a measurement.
{"formula": "Na3B3O4(OH)4", "space_group": "Cc", "property": "elastic stiffness", "method": {"name": "r²SCAN, from the stresses under strains of about 1% with the atoms relaxed, at 0 K", "program": "dft", "known_error": "In our tests of r²SCAN on semiconductors and insulators without moments, the bulk modulus was typically 6% from the measured one (167 crystals), and the shear modulus 4%, mostly too high (57)."}, "notes": ["The constants are the independent ones, in Voigt's notation, with x along a and y in the plane of a and b.", "The first three moduli are a polycrystal's, as Hill's means of Reuss's and Voigt's bounds, and they give the sound speeds and the Debye temperature. The hydrostatic bulk modulus is a single crystal's, in the limit of zero pressure. The minimum conductivity is Cahill's estimate of what vibrations alone would carry in the same solid fully disordered, at high temperature, and isn't the crystal's.", "An elastically stable crystal can still have unstable vibrations.", "The remaining notes are on the crystal's structure and ground state.", "The gap in r²SCAN is typically 20 to 30% too narrow, by our tests."], "structure": {"cell": {"a": 12.804, "b": 7.696, "c": 6.932, "beta": 98.44}, "sites": [["Na", "4a", 0, 0.0122, 0], ["Na", "4a", 0.09, 0.4079, 0.4232], ["Na", "4a", 0.3447, 0.0905, 0.5342], ["H", "4a", 0.0459, 0.2728, 0.8571], ["H", "4a", 0.1473, 0.0405, 0.3159], ["H", "4a", 0.206, 0.2256, 0.8372], ["H", "4a", 0.3812, 0.2492, 0.8915], ["B", "4a", 0.1977, 0.2181, 0.1355], ["B", "4a", 0.2868, 0.4874, 0.6909], ["B", "4a", 0.3973, 0.2387, 0.1906], ["O", "4a", 0.1187, 0.1465, 0.2502], ["O", "4a", 0.1616, 0.1682, 0.9273], ["O", "4a", 0.1956, 0.4109, 0.1528], ["O", "4a", 0.2811, 0.3139, 0.7], ["O", "4a", 0.3003, 0.1469, 0.2062], ["O", "4a", 0.3846, 0.4294, 0.2186], ["O", "4a", 0.4352, 0.2119, 1.0004], ["O", "4a", 0.4769, 0.1684, 0.3455]], "relaxed_in": "r²SCAN", "starting_structure": "a measured one from the Crystallography Open Database"}, "values": {"bulk_modulus_GPa": 48.3, "shear_modulus_GPa": 21.7, "young_modulus_GPa": 56.7, "poisson_ratio": 0.3, "elastically_stable": true, "elastic_constants_GPa": {"C11": 97.7, "C12": 35.1, "C13": 30.0, "C22": 94.1, "C23": 42.1, "C33": 51.5, "C44": 19.7, "C55": 31.2, "C66": 21.0, "C15": 10.7, "C25": -5.9, "C35": -1.8, "C46": -2.9}, "density_g_per_cm3": 2.29, "hydrostatic_bulk_modulus_GPa": 45.7, "bulk_modulus_bounds_GPa": [45.7, 50.9], "shear_modulus_bounds_GPa": [20.0, 23.5], "universal_anisotropy_index": 0.96, "bulk_over_shear_modulus": 2.22, "young_moduli_along_x_y_z_GPa": [73.3, 57.1, 30.2], "linear_compressibilities_along_x_y_z_per_TPa": [4.99, 2.14, 14.7], "longitudinal_sound_speed_km_per_s": 5.8, "transverse_sound_speed_km_per_s": 3.08, "mean_sound_speed_km_per_s": 3.44, "debye_temperature_K": 486, "minimum_lattice_thermal_conductivity_W_per_m_K": 1.5}, "ground_state": {"method": "r²SCAN", "program": "dft", "energy_above_hull_meV_per_atom": 1, "magnetic_order": "none"}, "run_times": {"this_property": ["r²SCAN relaxation in a fixed cell for the elastic constants, 9 runs (36 atoms, 72 k-points): from 20 s (4 steps) to 63 s (6 steps) on 16 vCPUs (AMD EPYC), summing to 6.3 min."]}}